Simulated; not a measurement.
{"film": "Ru", "face": "Ru(10-11)", "precursor": "Ru(dmpd)2", "co_reactants": ["O2", "H2"], "abbreviations": {"dmpd": "2,4-dimethylpentadienyl, C7H11", "Hdmpd": "2,4-dimethyl-1,3-pentadiene, C7H12"}, "about": "A calculated cycle of thermal atomic layer deposition (ALD), in growth on one face of the film itself, so it says nothing of nucleation on another material. Its values are calculated, and use a measurement only where they say so. The precursor and the process may never have been tried, and volatility wasn't calculated. * marks an adsorbed species, (g) a gas and (s) a solid. Formulas show which atoms are joined, and no multiple bonds.", "caveat": "In rev-vdW-DF2's tests of this slab with Cl, CO and an adatom, a finer k-mesh than the energies' moved an energy of adsorption by up to 0.02 eV (1.0%), a wider cell (where the site was the same) by 0.008 eV (0.4%), and more held layers by 0.09 eV (4.8%), where the percentages are of those energies' mean size.", "series": ["Thermal ALD on Ru(10-11) with O2 and then H2, in which the metal's precursor changes", "Thermal ALD on Ru(10-11) from Ru(dmpd)2, in which the co-reactant changes", "Thermal ALD from Ru(dmpd)2 and O2 and then H2, in which the film or its face changes"], "conditions": "Ru(dmpd)2 at 10 Pa for 2 s, then O2 at 100 Pa for 10 s, then H2 at 100 Pa for 10 s, each followed by 5 s in vacuum.", "method": {"slab": "The slab was cut from the crystal at rev-vdW-DF2's lattice (a = 2.711, c = 4.276 Å), and is 6.5 Å thick, with its lowest 50% of atoms held. In rev-vdW-DF2 its surface energy is 10% above that of the lowest face that was tried, (0001).", "dft": "Plane-wave PAW DFT in our DFT code. Each adsorbed fragment and each step was calculated alone on a slab about 11 to 14 Å wide. Learned potentials proposed poses and paths, and rev-vdW-DF2 gave the structures and the adsorbates' harmonic vibrations. r²SCAN+rVV10, optB88-vdW and RPBE are single points on those. optB88-vdW is close kin to rev-vdW-DF2, so their agreement shows little. RPBE has no dispersion, and can leave a molecule unbound on those structures, which acts as a false barrier to its landing, so its kinetics means little for bulky precursors.", "network": "The steps were listed by rule: the loss of each ligand, the scissions of small fragments, chosen transfers of H and of ligands, and the ways to volatile products. A step outside that list may be faster. A metal complex or silane that any of our cycles doses is taken only in the pose in which it lands, even where a step makes it on the face. Some have a form that is lower by 0.2 to about 2 eV, so such a step can be far too slow. A larger ligand breaks down only by the one or two routes that a rough search with the learned potential PET-MAD found easiest, and takes H in one order. That choice matters: for one Ru precursor, adding other cycles' carbon fragments cut the growth 7 to 600 times, and the precursor's own deposition thousands of times.", "rates": "Harmonic transition-state theory, on the adsorbates' own modes less a saddle's lowest, with those under 50 cm⁻¹ raised to that, and ideal gases with their full entropy. There's no tunnelling, and equivalent paths count once. Diffusion and a molecule's landing in its adsorbed state are assumed to have no barrier. An atom joins or leaves a solid, with no barrier, as a bare adatom. On a flat face a lone one usually lies well above the solid, so the last ligand may leave more easily at a real step or island. A metal atom can also do so with one of the face's O, as at a kink, and in a further run with one halogen. Either can give etching, which may or may not be real. Where DFT's layers of a compound film's own elements, or of Al or Zn, gather into islands, atoms also pass straight between those and the solids, which can speed etching as well as growth, though a step's values are a lone adatom's. Other atoms first have to leave theirs.", "simulation": "Our own mean-field rate equations, with 15 sites a nm² and nothing fitted to measurements, ran from the clean face for up to 100 cycles. Residues can go on building up for thousands, so even a growth that isn't marked as still changing may later fall, or stop. By-products never return, one with a metal, Si or B but no C or H leaves no faster than its vapour pressure in that functional allows (where it isn't also a reactant, and the calculated solids and 100 Pa of O2 can make it up; RPBE's is often many powers of ten above the others', and can give false etching), and the face keeps its structure. In a cycle, residues stay on top and block the face, and a solid that their chemical potentials favour is only noted. The precursor was also run by itself, on the steps that all its cycles on this face share, and once more with its metal's carbides, nitrides, oxides and phosphides free to grow and one atomic layer of the film within reach. Any carbon of its own can also become graphite, with no barrier, in a third such run, and in no other. In those three its own O, and its N except on a nitride, are crowded as its other fragments are. No other solid has a surface of its own, so the model can miss the growth of an oxide that ends a real window. The cycles ended sooner only where they repeated exactly, or were very slow to integrate. Any others are marked as still changing if their deposit varied by over 5% plus 0.005 atoms a nm² in the last 30, unless they swing. A swing's mean can depend on the time steps. Bare foreign adatoms that are under 1e-20 a site name no solid, unless the face also holds islands of them, or bare carbon chains.", "crowding": "A fragment's binding weakens as in DFT's layers of it, or of one with the same two or more atoms other than H, and steeply beyond the densest, which a small cell can make too sharp for a large ligand. Any other, and NH3, is raised by the layer's spreading pressure times its van der Waals footprint, and if it's volatile by at most its binding. Any attraction in DFT's layers is left out, unless single atoms gather into islands. A gas with a calculated vapour pressure counts as volatile above 1e-4 Pa, a sharp switch that can itself start or stop the growth. Only this cycle's own layers lend their curves, so another cycle on this face may crowd the same fragment differently. A molecule that may lie on top of the layer takes almost no room, so one that evaporates slowly can pile up past a layer. A metal complex's saddle is raised as its reactants are, and any other by the mean of its two sides. There are no hydrogen bonds between unlike species, so NH3 and H2O are hindered too much. In 5678 of our rev-vdW-DF2 calculations of a fragment or a saddle in a layer of another, made after this rule was chosen, the mean rise was 0.52 eV, and 0.80 eV by this rule, whose mean error was 0.50 eV (77% of the rises' mean size). 40% of those layers were of O, CO, Cl or F, and 75% on pure metals. A full layer can jam, since a step's products need their whole size in it, which can give a false lack of growth. Growth can be very sensitive to those sizes: making one residue 7% smaller cut one cycle's a hundredfold, and giving fragments that differ only in H their own sizes, in place of one, moved some onsets by over 200 K, in several functionals alike. The model also assumes that H crowds only H, that bare metal atoms crowd only each other, that a co-reactant's own O, N, halogen, Si, B, Al or Zn species crowd only each other (but for O beside a halide or oxide precursor), and that all the rest crowd each other. In DFT's layers those groups do crowd each other. The assumption stands in for a real layer's defects and for reactions on top of it, so the groups' amounts can add up to more than a real face holds. One further run has a single group. Where a layer was calculated in two cells, and its lone fragment binds more strongly in the wider one than in the narrower, that gain is left out, as is any smaller repulsion. Here an adsorbed metal atom with two or more O and nothing else is crowded as those O are, since by its footprint it would take the place of a layer of O. DFT's few cells of such oxides among O crowd them less than that, so their escape may be underestimated."}, "checks_against_measurements": ["This model missed our pass mark against published processes (70% of each outcome right, and temperatures within 50 K, better than guessing their median and 75% in order). So did an earlier version, whose cases guided its changes. It ran at its own doses, on flat faces, and is fitted to no case, but wasn't built blind to any. Growth counted, self-limited or not, at any temperature that the paper tried, unless one foreign solid stayed favoured. The figures are rev-vdW-DF2's. Its new cases are too few for a pass. Of 6 processes that grew the metal, it grew it in 3, but all of those are just old cases with one more dose. In 6 that grew an oxide or a nitride, it grew no metal, but nothing else either. For 7 precursors, its temperatures of decomposition were a mean 219 K from the published ones (42% of the absolute temperature; +162 K with its sign), or 120 K (23%; +40 K) if their carbon can become graphite, against 85 K for guessing their median. Many of the published ones are only upper bounds, and one is disputed. On the old cases, which are no test of the changes, it grew the metal in 19 of the 24 that did (RPBE in 4, and rev-vdW-DF2 in 2 if every adsorbate crowds every other), and wrongly in 3 of the 11 that didn't. It was off by 78 K (16%; +58 K) in 18 lowest reported temperatures of growth, against 47 K for guessing, and by 267 K (50%; +255 K) in 8 of decomposition, or 126 K (24%; +37 K) with graphite, against 86 K. Temperatures outside 50 to 650 °C count as those ends, and without graphite 9 of the 15 precursors didn't decompose below 650 °C. Most of the processes that grew the metal burn the ligands of Ru, Rh or Ir, and none confirms the model's growth from a chloride, or of a silicide or an aluminide.", "The model also missed our pass mark on published processes for Co, Cu, Ni, Pt, W and four nitrides, with no silicide or aluminide among them. They were listed beforehand, but the model was then changed after runs on closely related cycles, and a few weren't calculated. In rev-vdW-DF2 it grew the metal in 13 of 15 that did (7 if every adsorbate crowds every other, and 4 in RPBE), though two of those were only a Cu precursor's own decomposition. The count stayed at 13 until more of nitrogen's steps were added, which made it 14, but that came after these results had been seen, so the gain is no test. It grew the metal in just 2 of 12 more that had been set aside as poorer tests. It grew a conducting nitride in 2 of 10 that did, and only from 450 °C. Of 28 that gave an oxide, another nitride or nothing, it wrongly grew the conductor in 11 (4 with that crowding), and nothing in 14. With O₂ or O₃ as the only co-reactant, all 12 processes of Co, Cu, Ni and W really gave oxides, but it gave the metal in 7. It was off by a mean 122 K (23% of the absolute temperature; +89 K with its sign) in 11 lowest reported temperatures of growth, most of all on the nitrides, against 79 K for guessing their median. In 11 temperatures of decomposition, many only bounds and none on Cu or Ni, it was off by 264 K (51%; +264 K), or 135 K (26%; +84 K) with graphite, against 66 K. Those figures count as 650 °C the 2 that didn't grow below that, and the 7 that didn't decompose (1 with graphite).", "Against the tabulated enthalpies of 26 whole reactions of 12 precursors (halides, carbonyls and RuO₄), for each molecule of precursor, the mean absolute error was 1.57 eV (47% of the mean size) in rev-vdW-DF2, 1.59 (47%) in r²SCAN+rVV10, 1.94 (57%) in optB88-vdW and 1.76 (52%) in RPBE. Every one was too far uphill in every method, so the methods' spread doesn't show this error. VASP repeated three of them in all but RPBE, and was a further 0.05 to 0.36 eV uphill (2% to 13% of the error). In rev-vdW-DF2, 93 differences between them of over 0.3 eV (5.1 on average) were 15% off, and 95% had the right sign. So rev-vdW-DF2 missed our pass mark (0.5 eV and 15%). For 3 that burn two precursors' ligands, the mean absolute error was 5.53 eV (8.9% of the mean size) in rev-vdW-DF2, 4.46 (7.1%) in r²SCAN+rVV10, 5.67 (9.1%) in optB88-vdW and 4.88 (7.8%) in RPBE. So rev-vdW-DF2 missed our pass mark (the same).", "Against 15 barriers of small molecules on Ru, Rh, Ir and NiAl, derived from measurements (three are those of functionals that match molecular beams, one of them RPBE), the mean absolute error was 0.41 eV (46% of the mean size) in rev-vdW-DF2, 0.50 (55%) in r²SCAN+rVV10, 0.35 (39%) in optB88-vdW and 0.16 (18%) in RPBE. On average rev-vdW-DF2 put the 7 from the gas 0.56 eV (77%) too low, the 5 splittings on the surface 0.29 eV (31%) too low and the 3 recombinations 0.28 eV (22%) too high. In rev-vdW-DF2, 29 differences between them of over 0.2 eV (0.87 on average) were 58% off, and 86% had the right sign. So rev-vdW-DF2 missed our pass mark (0.2 eV and 25%, with differences under 50% off and 85% right in sign). RPBE met it. Trends between faces are barely tested. No measured case had a halogen, a precursor or a large ligand, or was on Mo or a silicide.", "Against 9 binding energies of H, O and small molecules on Ru, Rh and Ir, derived from measurements, the mean absolute error was 0.33 eV (29% of the mean size) in rev-vdW-DF2, 0.49 (43%) in r²SCAN+rVV10, 0.33 (29%) in optB88-vdW and 0.29 (25%) in RPBE. In rev-vdW-DF2, all of them were too strong. RPBE's error is mostly that of NH₃ and two alkanes, which it binds too weakly or not at all. In rev-vdW-DF2, 7 differences between them of over 0.2 eV (0.61 on average) were 25% off, and 100% had the right sign. So rev-vdW-DF2 missed our pass mark (0.2 eV and 25%, with differences under 50% off and 85% right in sign). Trends between faces are barely tested. No measured case had a halogen, a precursor or a large ligand, or was on Mo or a compound."], "this_network": {"fragments": 74, "steps": {"with a saddle": 126, "with no saddle on their lowest proposed path": 2, "with an estimated top": 5}, "layers": 11}, "how_steps_are_given": "Each functional's list is the reaction energy and the barrier (electronic, in eV), and log10 of the rate constant per second at 200, 300 and 400 °C. All are for the bare face, and count from reactants that lie apart, so crowding changes them. A rate is the constant times each reactant's coverage, and a landing's is for one site at its dose's pressure. The bonds and the prefactor are rev-vdW-DF2's, and the prefactor goes with the electronic barrier at 300 °C. The lists of fastest steps rank only scissions, chosen transfers and desorption, and not additions or most other reverse steps, which may be faster.", "cycle": {"simulation": "rev-vdW-DF2's at 250 °C", "outcome": "self-limited growth", "its last cycle's balance for each Ru atom, to two figures, without traces but with side reactions, which an endless supply of gas can make huge": "Ru(dmpd)2(g) + 3.8 H2(g) + 21 O2(g) → Ru(s) + 14 CO2(g) + 0.065 CO(g) + 15 H2O(g)", "route": "One closed route along that cycle's net flows, for one unit of Ru. Others run beside it, so its net reaction needn't be the balance. On balance this route takes up no H2.", "net": {"reaction": "Ru(dmpd)2(g) + 39/2 O2(g) → Ru(s) + 14 CO2(g) + 11 H2O(g)", "electronic energy, and free energy at 200, 300 and 400 °C with each gas at 1 bar, in eV": {"rev-vdW-DF2": [-80.86, -83.22, -83.81, -84.4], "r²SCAN+rVV10": [-79.96, -82.32, -82.91, -83.5], "optB88-vdW": [-80.76, -83.12, -83.71, -84.3], "RPBE": [-80.04, -82.4, -82.99, -83.58]}, "agreement": "The functionals agree on the sign at 300 °C, where they differ by up to 0.90 eV, or 1% of its mean size.", "by_other_methods": {"about": "Enthalpy at 298 K, partly from measurement. The gases and the solid's free atoms are in each method, in Gaussians, with rev-vdW-DF2's vibrations. The atoms condense by their elements' measured enthalpies of sublimation (CRC Handbook, 2000), and a compound forms from its elements in rev-vdW-DF2. It has no spin–orbit coupling, whose lowering of a heavy atom would put deposition further downhill. No rate or simulation uses it. Against the tabulated enthalpies of 12 reductions of gaseous halides and oxides by H₂, the mean absolute error was 0.46 eV (20% of the mean size) in ωB97M-V, 0.55 (23%) in ωB97M(2) and 0.35 (15%) in CCSD(T). So ωB97M-V missed our pass mark (0.5 eV and 15%). On the 26 reactions by which the slabs' methods were checked, the mean absolute error was 0.72 eV (21% of the mean size) in ωB97M-V, 0.85 (25%) in ωB97M(2) and 0.32 (9.4%) in CCSD(T). On the 3 that burn ligands, the mean absolute error was 1.68 eV (2.7% of the mean size) in ωB97M-V, 1.68 (2.7%) in ωB97M(2) and 0.32 (2.1%) in CCSD(T) (on the 1 that gave a value). No scored case had Rh or Ir.", "enthalpy_at_25_°C_eV": {"CCSD(T)": -85.73, "ωB97M-V": -84.61, "ωB97M(2)": -84.16}}}, "doses": [{"dose": "Ru(dmpd)2", "sum": "Ru(dmpd)2(g) → Ru(s) + 9 H2(g) + 4 CHC* + 6 C*", "steps": [{"step": "Ru(dmpd)2(g) → Ru(dmpd)2*", "rev-vdW-DF2": [-1.82, 0.0, 3.7, 3.6, 3.6], "r²SCAN+rVV10": [-2.33, 0.0, 3.7, 3.6, 3.6], "optB88-vdW": [-1.81, 0.0, 3.7, 3.6, 3.6], "RPBE": [0.68, 0.68, -8.0, -6.7, -5.8]}, {"step": "Ru(dmpd)2* → Ru(dmpd)* + dmpd*", "note": "Its top isn't a converged saddle, but is held where a learned potential's was.", "rev-vdW-DF2": [-3.9, 0.19, 11.2, 11.5, 11.7], "r²SCAN+rVV10": [-4.23, 0.12, 11.9, 12.1, 12.2], "optB88-vdW": [-3.63, 0.23, 10.7, 11.1, 11.3], "RPBE": [-2.94, 9.6, 10.1, 10.5], "log10_prefactor": 13.1}, {"step": "Ru(dmpd)* → Ru* + dmpd*", "note": "Its lowest proposed path had no saddle. Any further barrier is the height of a pose on that path over the lowest one.", "rev-vdW-DF2": [-0.09, 9.2, 9.9, 10.4], "r²SCAN+rVV10": [-0.05, 0.47, 8.6, 9.4, 9.9], "optB88-vdW": [0.02, 0.47, 8.7, 9.4, 10.0], "RPBE": [0.01, 0.58, 7.5, 8.4, 9.1], "log10_prefactor": 13.5}, {"step": "dmpd* → CH3C(CH2)CC(CH2)CH3* + H*", "times": "2", "rev-vdW-DF2": [0.29, 11.2, 11.5, 11.8], "r²SCAN+rVV10": [-0.45, 0.31, 10.9, 11.4, 11.7], "optB88-vdW": [-0.39, 10.7, 11.2, 11.5], "RPBE": [-0.42, 0.33, 10.8, 11.2, 11.6], "bonds_at_the_saddle": "C–H 1.63 Å", "log10_prefactor": 14.1}, {"step": "CH3C(CH2)CC(CH2)CH3* → CH3C(CH)CC(CH2)CH3* + H*", "times": "2", "rev-vdW-DF2": [-0.51, 0.24, 11.6, 11.9, 12.2], "r²SCAN+rVV10": [-0.66, 0.24, 11.6, 11.9, 12.1], "optB88-vdW": [-0.36, 0.27, 11.3, 11.7, 11.9], "RPBE": [-0.45, 0.27, 11.3, 11.7, 11.9], "bonds_at_the_saddle": "C–H 1.58 Å", "log10_prefactor": 14.0}, {"step": "CH3C(CH)CC(CH2)CH3* → CH3C(CH)CC(CH)CH3* + H*", "times": "2", "rev-vdW-DF2": [-0.42, 0.43, 10.0, 10.7, 11.1], "r²SCAN+rVV10": [-0.48, 0.47, 9.6, 10.3, 10.8], "optB88-vdW": [-0.37, 0.46, 9.7, 10.4, 10.9], "RPBE": [0.5, 9.3, 10.1, 10.6], "bonds_at_the_saddle": "C–H 1.54 Å", "log10_prefactor": 14.5}, {"step": "CH3C(CH)CC(CH)CH3* → CH3C(C)CC(CH)CH3* + H*", "times": "2", "rev-vdW-DF2": [-0.3, 0.63, 8.2, 9.1, 9.8], "r²SCAN+rVV10": [7.8, 8.8, 9.5], "optB88-vdW": [-0.24, 7.7, 8.8, 9.5], "RPBE": [-0.24, 0.7, 7.4, 8.5, 9.3], "bonds_at_the_saddle": "C–H 1.66 Å", "log10_prefactor": 14.7}, {"step": "CH3C(C)CC(CH)CH3* → CH3C(C)CH* + CH3CC*", "times": "2", "rev-vdW-DF2": [-0.5, 0.79, 5.6, 7.0, 8.0], "r²SCAN+rVV10": [-0.58, 0.81, 5.4, 6.8, 7.8], "optB88-vdW": [0.89, 4.6, 6.1, 7.2], "RPBE": [-0.58, 0.91, 4.3, 5.9, 7.1], "bonds_at_the_saddle": "C–C 1.92 Å", "log10_prefactor": 13.9}, {"step": "CH3C(C)CH* → CH3CC* + CH*", "times": "2", "rev-vdW-DF2": [-0.68, 0.59, 7.0, 8.0, 8.8], "r²SCAN+rVV10": [-0.74, 0.63, 6.6, 7.7, 8.5], "optB88-vdW": [-0.68, 0.64, 6.5, 7.6, 8.4], "RPBE": [-0.66, 0.66, 6.3, 7.4, 8.2], "bonds_at_the_saddle": "C–C 1.84 Å", "log10_prefactor": 13.2}, {"step": "CH3CC* → CH3C* + C*", "times": "4", "rev-vdW-DF2": [-0.88, 0.58, 7.5, 8.5, 9.3], "r²SCAN+rVV10": [-1.04, 0.55, 7.8, 8.8, 9.5], "optB88-vdW": [-0.75, 0.69, 6.4, 7.6, 8.5], "RPBE": [-0.71, 6.7, 7.8, 8.7], "bonds_at_the_saddle": "C–C 1.88 Å", "log10_prefactor": 13.7}, {"step": "CH3C* → CH2C* + H*", "times": "4", "rev-vdW-DF2": [0.04, 0.61, 7.1, 8.0, 8.7], "r²SCAN+rVV10": [-0.03, 0.6, 7.2, 8.1, 8.8], "optB88-vdW": [0.12, 6.4, 7.5, 8.2], "RPBE": [0.21, 0.72, 5.9, 7.1, 7.9], "bonds_at_the_saddle": "C–H 1.66 Å", "log10_prefactor": 13.4}, {"step": "CH2C* → CHC* + H*", "times": "4", "rev-vdW-DF2": [-0.31, 0.39, 10.2, 10.7, 11.1], "r²SCAN+rVV10": [0.37, 10.4, 10.9, 11.2], "optB88-vdW": [-0.2, 0.46, 9.4, 10.0, 10.5], "RPBE": [-0.21, 0.46, 9.4, 10.1, 10.5], "bonds_at_the_saddle": "C–H 1.52 Å", "log10_prefactor": 14.1}, {"step": "CH* → C* + H*", "times": "2", "rev-vdW-DF2": [-0.12, 0.9, 5.1, 6.6, 7.6], "r²SCAN+rVV10": [-0.23, 0.88, 5.3, 6.8, 7.8], "optB88-vdW": [-0.03, 1.01, 4.0, 5.7, 6.8], "RPBE": [-0.03, 0.97, 4.4, 6.0, 7.1], "bonds_at_the_saddle": "C–H 1.47 Å", "log10_prefactor": 14.5}, {"step": "2 H* → H2*, with no saddle by assumption", "times": "9", "note": "Many starts of H2* fell apart as they relaxed on the learned potential PET-MAD, so the simulation lets it split and rejoin with no saddle, beside any path that has one. DFT didn't test that.", "reaction_energy_eV": {"rev-vdW-DF2": 0.81, "r²SCAN+rVV10": 0.92, "optB88-vdW": 0.74, "RPBE": 0.74}}, {"step": "H2* → H2(g)", "times": "9", "rev-vdW-DF2": [0.53, 0.53, 9.0, 9.9, 10.5], "r²SCAN+rVV10": [0.68, 0.68, 7.4, 8.6, 9.4], "optB88-vdW": [0.47, 0.47, 9.6, 10.4, 10.9], "RPBE": [0.32, 0.32, 11.3, 11.8, 12.1], "log10_prefactor": 14.6}, {"step": "Ru* → Ru(s)", "reaction_energy_eV": {"rev-vdW-DF2": -0.82, "r²SCAN+rVV10": -0.86, "optB88-vdW": -0.75, "RPBE": -0.7}}]}, {"dose": "O2", "sum": "39/2 O2(g) + 4 CHC* + 6 C* → 14 CO2(g) + 2 H2O(g) + 9 O*", "steps": [{"step": "O2(g) → O2*", "times": "39/2", "rev-vdW-DF2": [-2.42, 0.0, 5.2, 5.1, 5.1], "r²SCAN+rVV10": [-2.37, 0.0, 5.2, 5.1, 5.1], "optB88-vdW": [-2.47, 0.0, 5.2, 5.1, 5.1], "RPBE": [-1.76, 0.0, 5.2, 5.1, 5.1]}, {"step": "O2* → 2 O*, with no saddle by assumption", "times": "39/2", "note": "Many starts of O2* fell apart as they relaxed on the learned potential PET-MAD, so the simulation lets it split and rejoin with no saddle, beside any path that has one. DFT didn't test that.", "reaction_energy_eV": {"rev-vdW-DF2": -3.86, "r²SCAN+rVV10": -4.11, "optB88-vdW": -3.81, "RPBE": -3.61}}, {"step": "CHC* + O* → CHCO*", "times": "4", "rev-vdW-DF2": [0.94, 1.72, -5.5, -2.3, -0.1], "r²SCAN+rVV10": [0.98, 1.86, -7.0, -3.6, -1.1], "optB88-vdW": [0.91, 1.64, -4.6, -1.6, 0.6], "RPBE": [0.93, 1.72, -5.6, -2.4, -0.1], "bonds_at_the_saddle": "C–O 1.89 Å", "log10_prefactor": 12.8}, {"step": "CHCO* → CO* + CH*", "times": "4", "rev-vdW-DF2": [-1.21, 0.44, 8.9, 9.8, 10.3], "r²SCAN+rVV10": [-1.23, 0.53, 8.0, 9.0, 9.6], "optB88-vdW": [-1.2, 9.2, 10.0, 10.5], "RPBE": [-1.37, 0.18, 11.7, 12.1, 12.3], "bonds_at_the_saddle": "C–C 1.73 Å", "log10_prefactor": 13.6}, {"step": "CH* + O* → HCO*", "times": "4", "rev-vdW-DF2": [1.33, 1.9, -7.3, -3.7, -1.2], "r²SCAN+rVV10": [1.44, 2.04, -8.8, -5.0, -2.3], "optB88-vdW": [1.26, 1.81, -6.4, -3.0, -0.6], "RPBE": [1.3, 1.89, -7.3, -3.7, -1.2], "bonds_at_the_saddle": "C–O 1.90 Å", "log10_prefactor": 12.9}, {"step": "HCO* → CO* + H*", "times": "4", "rev-vdW-DF2": [0.53, 9.0, 9.8, 10.4], "r²SCAN+rVV10": [-0.71, 0.48, 9.5, 10.3, 10.8], "optB88-vdW": [-0.6, 0.59, 8.3, 9.2, 9.9], "RPBE": [-0.81, 0.52, 9.1, 9.9, 10.5], "bonds_at_the_saddle": "C–H 1.49 Å", "log10_prefactor": 14.5}, {"step": "C* + O* → CO*", "times": "6", "rev-vdW-DF2": [0.78, 2.29, -10.9, -6.7, -3.7], "r²SCAN+rVV10": [0.95, 2.45, -12.6, -8.1, -4.9], "optB88-vdW": [0.69, 2.28, -10.8, -6.6, -3.6], "RPBE": [0.52, 2.25, -10.5, -6.4, -3.4], "bonds_at_the_saddle": "C–O 1.76 Å", "log10_prefactor": 13.4}, {"step": "CO* + O* → CO2*", "times": "14", "rev-vdW-DF2": [1.28, 1.52, -3.3, -0.5, 1.5], "r²SCAN+rVV10": [1.24, 1.58, -4.0, -1.0, 1.0], "optB88-vdW": [1.27, 1.46, -2.7, 0.1, 2.0], "RPBE": [1.4, 1.51, -3.2, -0.4, 1.6], "bonds_at_the_saddle": "C–O 1.68 Å", "log10_prefactor": 12.9}, {"step": "CO2* → CO2(g)", "times": "14", "rev-vdW-DF2": [0.86, 0.86, 7.4, 9.0, 10.1], "r²SCAN+rVV10": [1.14, 1.14, 4.4, 6.5, 8.0], "optB88-vdW": [0.79, 0.79, 8.1, 9.6, 10.6], "RPBE": [-0.15, 0.0, 13.0, 13.1, 13.1], "log10_prefactor": 16.5}, {"step": "H* + O* → OH*", "times": "4", "rev-vdW-DF2": [0.59, 1.33, -0.3, 2.1, 3.8], "r²SCAN+rVV10": [0.61, 1.43, -1.4, 1.2, 3.0], "optB88-vdW": [0.55, 1.32, -0.2, 2.1, 3.8], "RPBE": [0.6, 1.34, -0.4, 2.0, 3.7], "bonds_at_the_saddle": "O–H 1.35 Å", "log10_prefactor": 13.8}, {"step": "2 OH* → H2O* + O*", "times": "2", "rev-vdW-DF2": [0.23, 0.61, 6.4, 7.5, 8.3], "r²SCAN+rVV10": [0.36, 0.72, 5.2, 6.5, 7.4], "optB88-vdW": [0.21, 0.56, 6.9, 7.9, 8.6], "RPBE": [-0.07, 0.46, 8.0, 8.8, 9.4], "bonds_at_the_saddle": "O–H 1.05 Å, H–O 1.48 Å", "log10_prefactor": 12.8}, {"step": "H2O* → H2O(g)", "times": "2", "rev-vdW-DF2": [0.65, 0.65, 8.6, 9.6, 10.3], "r²SCAN+rVV10": [0.78, 0.78, 7.3, 8.5, 9.4], "optB88-vdW": [0.66, 0.66, 8.5, 9.6, 10.2], "RPBE": [0.26, 0.26, 12.8, 13.1, 13.1], "log10_prefactor": 15.4}]}, {"dose": "H2", "sum": "9 H2(g) + 9 O* → 9 H2O(g)", "steps": [{"step": "H2(g) → H2*", "times": "9", "rev-vdW-DF2": [-0.53, 0.0, 5.8, 5.7, 5.7], "r²SCAN+rVV10": [-0.68, 0.0, 5.8, 5.7, 5.7], "optB88-vdW": [-0.47, 0.0, 5.8, 5.7, 5.7], "RPBE": [-0.32, 0.0, 5.8, 5.7, 5.7]}, {"step": "H2* → 2 H*, with no saddle by assumption", "times": "9", "note": "Many starts of H2* fell apart as they relaxed on the learned potential PET-MAD, so the simulation lets it split and rejoin with no saddle, beside any path that has one. DFT didn't test that.", "reaction_energy_eV": {"rev-vdW-DF2": -0.81, "r²SCAN+rVV10": -0.92, "optB88-vdW": -0.74, "RPBE": -0.74}}, {"step": "H* + O* → OH*", "times": "18", "values": "as above"}, {"step": "2 OH* → H2O* + O*", "times": "9", "values": "as above"}, {"step": "H2O* → H2O(g)", "times": "9", "values": "as above"}]}]}, "competing_reactions": {"fastest_steps_of_each_reactant_and_ligand": {"Ru(dmpd)2*": [{"step": "Ru(dmpd)2* → Ru(dmpd)* + dmpd*", "values": "as above"}, {"step": "Ru(dmpd)2* + H* → Ru(dmpd)* + Hdmpd*", "note": "Its top isn't a converged saddle, but is held where a learned potential's was.", "rev-vdW-DF2": [-3.29, 9.3, 9.9, 10.3], "r²SCAN+rVV10": [-3.5, 0.3, 9.7, 10.2, 10.6], "optB88-vdW": [-3.22, 0.36, 9.1, 9.7, 10.1], "RPBE": [-2.6, 0.53, 7.2, 8.1, 8.8], "log10_prefactor": 12.8}, {"step": "Ru(dmpd)2* + O* → Ru(dmpd)* + CH3C(CH2)CHC(CH3)CH2O*", "note": "Its top isn't a converged saddle, but is held where a learned potential's was.", "rev-vdW-DF2": [-2.71, 6.6, 7.7, 8.4], "r²SCAN+rVV10": [-2.99, 0.65, 6.8, 7.8, 8.5], "optB88-vdW": [-2.5, 0.69, 6.4, 7.5, 8.3], "RPBE": [-1.79, 0.88, 4.3, 5.8, 6.8], "log10_prefactor": 13.5}, {"step": "Ru(dmpd)2* → Ru(dmpd)2(g)", "rev-vdW-DF2": [1.82, 1.82, -2.0, 1.4, 3.8], "r²SCAN+rVV10": [2.33, 2.33, -7.4, -3.0, 0.0], "optB88-vdW": [1.81, 1.81, -1.9, 1.5, 3.9], "RPBE": [-0.68, 0.0, 13.0, 13.1, 13.1], "log10_prefactor": 17.4}], "O2*": [{"step": "O2* → 2 O*", "note": "Its lowest proposed path had no saddle. Any further barrier is the height of a pose on that path over the lowest one.", "rev-vdW-DF2": [-3.86, 0.0, 13.0, 13.1, 13.1], "r²SCAN+rVV10": [-4.11, 0.0, 13.0, 13.1, 13.1], "optB88-vdW": [-3.81, 0.0, 13.0, 13.1, 13.1], "RPBE": [-3.61, 0.0, 13.0, 13.1, 13.1], "log10_prefactor": 13.1}, {"step": "O2* → O2(g)", "rev-vdW-DF2": [2.42, 2.42, -9.1, -4.7, -1.7], "r²SCAN+rVV10": [2.37, 2.37, -8.6, -4.3, -1.3], "optB88-vdW": [2.47, 2.47, -9.6, -5.1, -2.0], "RPBE": [1.76, 1.76, -2.1, 1.1, 3.3], "log10_prefactor": 16.6}], "H2*": [{"step": "H2* → 2 H*", "rev-vdW-DF2": [-0.81, 0.03, 13.0, 13.1, 13.1], "r²SCAN+rVV10": [-0.92, 0.02, 13.0, 13.1, 13.1], "optB88-vdW": [-0.74, 0.05, 12.9, 12.9, 12.9], "RPBE": [-0.74, 0.04, 13.0, 13.0, 13.0], "bonds_at_the_saddle": "H–H 1.07 Å", "log10_prefactor": 13.3}, {"step": "H2* → H2(g)", "values": "as above"}], "dmpd*": [{"step": "dmpd* → CH3C(CH2)CC(CH2)CH3* + H*", "values": "as above"}, {"step": "dmpd* + O* → CH3C(CH2)CC(CH2)CH3* + OH*", "rev-vdW-DF2": [0.18, 1.39, -0.3, 2.1, 3.8], "r²SCAN+rVV10": [0.16, 1.48, -1.2, 1.3, 3.2], "optB88-vdW": [0.16, 1.41, -0.4, 2.0, 3.7], "RPBE": [0.18, 1.43, -0.7, 1.8, 3.5], "bonds_at_the_saddle": "C–H 1.45 Å, H–O 1.34 Å", "log10_prefactor": 14.4}]}, "the_precursor_alone": {"about": "One dose and purge of the precursor on the clean face at 400 °C, in rev-vdW-DF2's simulation.", "gases_given_off_less_taken_up_per_nm2": {"H2(g)": 7.4}, "left_on_each_nm2": {"C*": 3.3, "C2*": 3.1}, "one_of_its_routes": "Ru(dmpd)2(g) → Ru(s) + 11 H2(g) + 4 C2* + 6 C*", "steps": [{"step": "Ru(dmpd)2(g) → Ru(dmpd)2*", "values": "as above"}, {"step": "Ru(dmpd)2* → Ru(dmpd)* + dmpd*", "values": "as above"}, {"step": "Ru(dmpd)* → Ru* + dmpd*", "values": "as above"}, {"step": "dmpd* → CH3C(CH2)CC(CH2)CH3* + H*", "times": "2", "values": "as above"}, {"step": "CH3C(CH2)CC(CH2)CH3* → CH3C(CH)CC(CH2)CH3* + H*", "times": "2", "values": "as above"}, {"step": "CH3C(CH)CC(CH2)CH3* → CH3C(CH)CC(CH)CH3* + H*", "times": "2", "values": "as above"}, {"step": "CH3C(CH)CC(CH)CH3* → CH3C(C)CC(CH)CH3* + H*", "times": "2", "values": "as above"}, {"step": "CH3C(C)CC(CH)CH3* → CH3C(C)CH* + CH3CC*", "times": "2", "values": "as above"}, {"step": "CH3C(C)CH* → CH3CC* + CH*", "times": "2", "values": "as above"}, {"step": "CH3CC* → CH3C* + C*", "times": "4", "values": "as above"}, {"step": "CH3C* → CH2C* + H*", "times": "4", "values": "as above"}, {"step": "CH2C* → CHC* + H*", "times": "4", "values": "as above"}, {"step": "CHC* → C2* + H*", "times": "4", "rev-vdW-DF2": [0.4, 1.44, -0.4, 2.0, 3.7], "r²SCAN+rVV10": [0.31, 1.44, -0.4, 2.0, 3.7], "optB88-vdW": [0.47, 1.51, -1.2, 1.3, 3.1], "RPBE": [0.49, 1.49, -1.0, 1.5, 3.3], "bonds_at_the_saddle": "C–H 1.46 Å", "log10_prefactor": 14.6}, {"step": "CH* → C* + H*", "times": "2", "values": "as above"}, {"step": "2 H* → H2*, with no saddle by assumption", "times": "11", "values": "as above"}, {"step": "H2* → H2(g)", "times": "11", "values": "as above"}, {"step": "Ru* → Ru(s)", "values": "as above"}]}, "by_thermodynamics": {"about": "Each reactant's most favourable overall reaction by itself or with the film, whatever its rate, among the calculated solids and this network's gases, by rev-vdW-DF2's free energy at 300 °C.", "Ru(dmpd)2": {"reaction": "Ru(dmpd)2(g) → Ru(s) + 17/2 C(s) + 11/2 CH4(g)", "electronic energy, and free energy at 200, 300 and 400 °C with each gas at 1 bar, in eV": {"rev-vdW-DF2": [-5.66, -8.75, -9.32, -9.88], "r²SCAN+rVV10": [-5.77, -8.85, -9.43, -9.98], "optB88-vdW": [-5.76, -8.85, -9.42, -9.97], "RPBE": [-5.35, -8.43, -9.01, -9.56]}, "agreement": "The functionals agree on the sign at 300 °C, where they differ by up to 0.42 eV, or 5% of its mean size."}, "O2": {"reaction": "Ru(s) + O2(g) → RuO2(s)", "electronic energy, and free energy at 200, 300 and 400 °C with each gas at 1 bar, in eV": {"rev-vdW-DF2": [-3.52, -2.56, -2.37, -2.18], "r²SCAN+rVV10": [-3.73, -2.77, -2.58, -2.4], "optB88-vdW": [-3.79, -2.83, -2.64, -2.45], "RPBE": [-2.5, -1.54, -1.35, -1.16]}, "agreement": "The functionals agree on the sign at 300 °C, where they differ by up to 1.29 eV, or 58% of its mean size."}, "H2": "none"}, "decomposition_in_the_gas": {"method": "Single points in Gaussian bases in our DFT code, on PBE0-D3(BJ) structures, for the single steps that a search with the learned potential OrbMol-v2 found likeliest. Saddles have transition-state theory's rates, and bonds that break without one a ceiling, from rejoining at every collision. The rates are for 10 Pa of the vapour in 100 Pa of N2, and are forward ones alone, so less is lost where the products rejoin. Surfaces, chains and routes of several steps aren't counted, and can be far faster. Against 5 measured rates of silanes' and aluminium alkyls' eliminations at high pressure, the rates were off by a mean factor of 18.1 in ωB97M-V, 19.8 in PBE0-D3(BJ) and 86.0 in r²SCAN-D4. As free-energy barriers, in ωB97M-V, 8 differences between them of over 0.2 eV (0.68 on average) were 29% off, and 100% had the right sign. So ωB97M-V missed our pass mark (tenfold, with differences under 50% off and 85% right in sign). No transition metal's rate was checked, nor the slowing at low pressure. These rates aren't in the simulation.", "Ru(dmpd)2": {"fastest_at_400_°C": "Ru(dmpd)2 → Ru(CH3C(CH2)CHC(CH2)CH2) + Hdmpd", "log10 of a ceiling on the calculated channels' forward rate per second at 200, 300 and 400 °C": {"ωB97M-V": [-21.6, -14.0, -8.7], "PBE0-D3(BJ)": [-21.3, -13.8, -8.5], "r²SCAN-D4": [-21.9, -14.2, -8.9], "ωB97M(2)": [-26.0, -18.2, -12.5], "CCSD(T)": [-24.2, -16.2, -10.5]}}, "O2": {"fastest_at_400_°C": "O2 → 2 O", "log10 of a ceiling on the calculated channels' forward rate per second at 200, 300 and 400 °C": {"ωB97M-V": [-48.3, -38.7, -32.0], "PBE0-D3(BJ)": [-49.1, -39.4, -32.5], "r²SCAN-D4": [-51.4, -41.2, -34.1], "ωB97M(2)": [-47.9, -38.4, -31.7], "CCSD(T)": [-45.8, -36.6, -30.2]}}, "H2": {"fastest_at_400_°C": "H2 → 2 H", "log10 of a ceiling on the calculated channels' forward rate per second at 200, 300 and 400 °C": {"ωB97M-V": [-39.8, -31.6, -25.8], "PBE0-D3(BJ)": [-38.0, -30.1, -24.5], "r²SCAN-D4": [-39.4, -31.3, -25.6], "ωB97M(2)": [-39.8, -31.6, -25.8], "CCSD(T)": [-40.2, -31.9, -26.1]}}}}, "simulated_growth": {"about": "Simulated every 25 °C. Growth is the metal's atoms a nm² in the last cycle, and counts from 0.15. It's unlimited, as in chemical vapour deposition, if it's over 30 or if a dose of the precursor by itself still deposits over a quarter as much after 200 to 1,900 s of it, on the shared steps, which lack any traps or routes that this cycle's add. That deposit may then still be changing, by tenfold or more. What one reactant deposits otherwise is named at about that share, and etching is a net loss of the metal. Such rates assume an endless supply of gas. Self-limited growth needn't be saturated, since the cycle may clear the residues that stop a reactant by itself. A window is where growth is self-limited, the metal's share of the deposit is within 9 at.% of the film's, the precursor doesn't go on depositing with its residues, and no foreign solid is named. One is named only if it's favoured at the end of every dose (in unlimited growth, of the precursor's), among the elements and the incomplete set of compounds, nearly all binary, that were calculated. The face also has to hold over one atom a nm² of each of its foreign elements, even if only in whole ligands, so a solid may be favoured within a window too. Of several, the one that gains most for each of its atoms is named, though another may be more stable. Where the cycles swing, and no solid passes that test in all of them, one that passes it in over half of them is named. All four functionals put every checked deposition from a halide, a carbonyl or RuO4 too far uphill, by about half of its enthalpy's mean size, so a lack of growth, or etching, may be false even where they agree.", "doubt": "The precursor's carbon has no sink in the model's main runs, so any that stays shuts the face, and limits the growth by assumption. A lack of deposition by the precursor alone, or a window's upper end, is therefore no sign that it's stable. In the other limit, if its carbon can also become graphite with no barrier, which may be too easy, the precursor alone first goes on depositing at 125 °C in rev-vdW-DF2. Only bare C atoms and chains become graphite, so any other fragments can jam the face, and delay that by over 100 K. RuO3 leaves as fast as its vapour pressure in the model allows at 625 to 650 °C in r²SCAN+rVV10. That rate is an upper bound, and the pressure can be several powers of ten off, so any etching, onset or end of growth there is unsure. At 75 °C in rev-vdW-DF2; 100 °C in r²SCAN+rVV10; 100 °C in optB88-vdW the cycles don't settle, but swing, and their mean is given. Such swings need the model's uniform layer, and may not be real. Up to 400 °C the film is etched as RuO4 in only some functionals (325 to 400 °C in RPBE), so that may be their error. Near or below the simulated amounts of O*, DFT's layers rebuild the face or react, so their saturation is unsure, and a real face may go on reacting.", "rev-vdW-DF2": {"outcomes": {"50 °C": "no growth of Ru", "75 to 575 °C": "self-limited growth", "600 °C": "no growth of Ru", "625 to 650 °C": "etching"}, "°C": [100, 150, 200, 250, 300, 350, 400], "Ru in a cycle": [1.4, 1.4, 1.0, 0.77, 0.69, 0.69, 0.71], "Ru from the precursor alone, with no sink for its carbon": [0, 0, 0, 0, 0, 0, 0], "Ru from the precursor alone, if its residues can form solids, and its carbon graphite, with no barrier": [0, 1.6, 660, 5300, 4200, 1500, 520], "where_the_layer_swings_from_cycle_to_cycle_so_that_the_last_ones'_mean_is_given": "75 °C", "C left in broken ligands by its first dose": [19, 20, 14, 11, 9.4, 9.2, 9.4], "at_50_°C_where_the_cycles_give_no_growth": {"left_on_each_nm2": {"H*": 9.5, "O*": 7.6, "CH3CO*": 5.0, "CH*": 0.66}, "most_limiting_step": "H* + O* → OH*, in the dose and purge of H2. Its barrier on the bare face is 1.33 eV. Made ten times faster both ways, it raises the growth a few cycles later from 0.12 to 0.65, the most of 33 tried that pile up no residue. Over the last 20 of 200 more cycles the mean growth is 0.65 with that haste, and 0.12 without."}}, "r²SCAN+rVV10": {"outcomes": {"50 to 75 °C": "no growth of Ru, with solid C favoured", "100 to 625 °C": "self-limited growth", "650 °C": "no growth of Ru"}, "°C": [100, 150, 200, 250, 300, 350, 400], "Ru in a cycle": [0.81, 1.4, 1.5, 1.3, 1.1, 1.0, 1.0], "Ru from the precursor alone, with no sink for its carbon": [0, 0, 0, 0, 0, 0, 0], "Ru from the precursor alone, if its residues can form solids, and its carbon graphite, with no barrier": [0, 1.4, 1.5, 470, 12000, 28000, 15000], "where_the_layer_swings_from_cycle_to_cycle_so_that_the_last_ones'_mean_is_given": "100 °C", "C left in broken ligands by its first dose": [19, 20, 21, 18, 15, 14, 13], "at_75_°C_where_the_cycles_give_no_growth": {"left_on_each_nm2": {"H*": 12, "O*": 7.4, "CH3CC*": 3.3, "CH3C(C)CH*": 2.2}, "most_limiting_step": "CH3CHCH* + H* → CH3CHCH2*, in the dose and purge of H2. Its barrier on the bare face is 0.74 eV. Made ten times faster both ways, it raises the growth a few cycles later from 0.00033 to 0.0025, the most of 24 tried that pile up no residue. Over the last 20 of 200 more cycles the mean growth is 0.0025 with that haste, and 0.00035 without."}}, "optB88-vdW": {"outcomes": {"50 °C": "no growth of Ru", "75 to 550 °C": "self-limited growth", "575 °C": "no growth of Ru", "600 to 650 °C": "etching"}, "°C": [100, 150, 200, 250, 300, 350, 400], "Ru in a cycle": [1.1, 1.3, 1.1, 0.78, 0.64, 0.6, 0.6], "Ru from the precursor alone, with no sink for its carbon": [0, 0, 0, 0, 0, 0, 0], "Ru from the precursor alone, if its residues can form solids, and its carbon graphite, with no barrier": [0, 1.4, 59, 2500, 28000, 50000, 26000], "where_the_layer_swings_from_cycle_to_cycle_so_that_the_last_ones'_mean_is_given": "100 °C", "C left in broken ligands by its first dose": [19, 18, 15, 11, 8.6, 7.7, 7.6], "at_50_°C_where_the_cycles_give_no_growth": {"left_on_each_nm2": {"O*": 7.8, "CH3CO*": 5.9, "H*": 4.7, "CH*": 0.054}, "most_limiting_step": "H* + O* → OH*, in the dose and purge of H2. Its barrier on the bare face is 1.32 eV. Made ten times faster both ways, it raises the growth a few cycles later from 0.021 to 0.52, the most of 33 tried that pile up no residue. Over the last 20 of 200 more cycles the mean growth is 0.52 with that haste, and 0.021 without."}}, "RPBE": {"outcomes": {"50 to 275 °C": "no growth of Ru", "300 to 650 °C": "etching"}, "°C": [100, 150, 200, 250, 300, 350, 400], "Ru in a cycle": [0, 0, 0, 0, -0.22, -0.33, -0.61], "Ru from the precursor alone, with no sink for its carbon": [0, 0, 0, 0, 0, 0, 0], "Ru from the precursor alone, if its residues can form solids, and its carbon graphite, with no barrier": [0, 0, 0, 0, 0, 0, 0], "C left in broken ligands by its first dose": [0, 0, 0, 0, 0, 0, 0], "at_275_°C_where_the_cycles_give_no_growth": {"left_on_each_nm2": {"O*": 4.3}}}, "rev-vdW-DF2, if every adsorbate crowds every other": {"50 to 200 °C": "no growth of Ru, with solid C favoured", "225 °C": "no growth of Ru, with solid RuO2 favoured", "250 to 575 °C": "self-limited growth", "600 °C": "no growth of Ru", "625 to 650 °C": "etching"}}, "one_simulated_cycle": {"about": "Cycle 3 of rev-vdW-DF2's simulation at 250 °C, on each nm². Only the largest amounts are given.", "doses": [{"dose": "Ru(dmpd)2", "gases_given_off_less_taken_up": {"H2(g)": 7.1, "Ru(dmpd)2(g)": -0.77, "CO(g)": 0.05}, "left_after_its_purge": {"C*": 2.6, "O*": 2.5, "CHC*": 2.3, "CCO*": 1.1, "C2*": 0.51, "CH*": 0.4}}, {"dose": "O2", "gases_given_off_less_taken_up": {"O2(g)": -17, "CO2(g)": 11, "H2O(g)": 1.4, "H2(g)": 0.016}, "left_after_its_purge": {"O*": 14}}, {"dose": "H2", "gases_given_off_less_taken_up": {"H2(g)": -10, "H2O(g)": 10}, "left_after_its_purge": {"O*": 3.7}}]}, "simulated_window_up_to_400_°C": {"rev-vdW-DF2": "75 to 400 °C", "r²SCAN+rVV10": "100 to 400 °C", "optB88-vdW": "75 to 400 °C", "RPBE": "none", "agreement": "The functionals disagree on whether there is one.", "rev-vdW-DF2, if every adsorbate crowds every other": "250 to 400 °C", "what the precursor's own deposition leaves of each window if its carbon can also become graphite with no barrier": {"rev-vdW-DF2": "75 to 100 °C", "r²SCAN+rVV10": "100 to 125 °C", "optB88-vdW": "75 to 125 °C"}, "caveat": "Within rev-vdW-DF2's window, a long dose of the precursor by itself favours solid C. It might go on decomposing on that solid, which the model can't show, so a real window may end far lower.", "solids_within_a_cycle": "At 250 °C rev-vdW-DF2 favours solid C after Ru(dmpd)2, by 0.66 eV an atom; and RuO2 after O2, by 0.72 eV an atom. The model keeps such atoms on top, for another dose to remove, so a real film may be less pure, or that solid."}}